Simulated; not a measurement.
{"formula": "Na6P4O10·4H2O", "space_group": "P-1", "property": "relaxed structure and formation energy", "method": {"name": "r²SCAN", "program": "dft", "known_error": "On oxides and halides in our tests, it missed measured formation enthalpies by 0.07 eV per atom and volumes by 1% on average. Its competing phases and elements may have used any of our builds. Put on one zero, their energies agreed within 0.13 meV per atom in nine of ten, but about one magnetic run in fifty ended in another state."}, "notes": ["A learned potential took the relaxation's first steps, and DFT finished it. No distortion of lower symmetry was looked for, except any that an order of spins or orbitals brings, so the crystal may be unstable against one.", "The hull is built from a list of measured and predicted phases of these elements, in the same method. Most of those were relaxed by a learned potential and then loosely by DFT, which in a few left the potential's cell as it was.", "The formation energy leaves out zero-point energy, which matters with so much hydrogen.", "A label such as Na1 counts that element's sites, in the structure's order.", "The formation energy is relative to bcc Na, H₂ molecules, black P (measured enthalpies usually start from red P or else from white P, which lies higher) and O₂ molecules.", "Our list of phases has no other structure of this formula, so none was compared.", "The gap in r²SCAN is typically 20 to 30% too narrow, by our tests."], "values": {"formation_energy_eV_per_atom": -1.77, "energy_above_hull_meV_per_atom": 72, "cohesive_energy_eV_per_atom": 4.22, "band_gap_eV": 4.07, "gap_is_direct": true, "least_direct_gap_eV": 4.07, "density_g_per_cm3": 2.29, "volume_Å3_per_atom": 11.2, "magnetic_order": "none", "dimensions_of_bonding": 3, "is_polar": false, "nearest_neighbours_Å": {"H–O": 0.97, "P–O": 1.52, "Na–O": 2.26}, "neighbours": {"Na1": "5 O at 2.26 to 2.43 Å", "Na2": "6 O at 2.36 to 2.68 Å [NaO₆ octahedron, uneven bonds, angles 79 to 113°]", "Na3": "6 O (5 at 2.29 to 2.61 and 1 at 3.10 Å) and 1 Na at 3.10 Å [1 more O at 3.49 Å]", "H1, H2, H3 and H4": "1 O at 0.97 to 0.98 Å, facing 1 O at 1.80 to 1.90 Å (O–H···O 153 to 180°)", "P1": "2 O at 1.52 and 1.53 Å (116° apart) and 2 P at 2.21 and 2.25 Å", "P2": "3 O at 1.53 Å and 1 P at 2.21 Å", "O1, O6 and O7": "1 P at 1.52 to 1.53 Å and 3 Na at 2.29 to 2.51 Å", "O2": "2 H at 0.97 and 0.98 Å (109° apart) and 2 Na at 2.36 and 2.39 Å (Na–O–Na 101°)", "O3": "1 P at 1.53 Å and 1 Na at 2.44 Å", "O4": "2 H at 0.98 Å (107° apart) and 3 Na (1 at 2.43, 1 at 2.61 and 1 at 2.68 Å)", "O5": "1 P at 1.53 Å and 2 Na at 2.26 and 3.10 Å"}, "shortest_distances_of_other_pairs_Å": {"Na–P": 3.13}, "lowest_mixture_of_other_formulas": [{"formula": "Na5P3O10", "space_group": "C2/c", "share_of_atoms": 0.562, "formation_energy_eV_per_atom": -2.42, "structure_is_from": "the Materials Project"}, {"formula": "NaH2PO4", "space_group": "P2_1/c", "share_of_atoms": 0.25, "formation_energy_eV_per_atom": -1.922, "structure_is_from": "the Materials Project"}, {"formula": "H2", "share_of_atoms": 0.188}], "energy_above_that_mixture_meV_per_atom": 72}, "structure": {"cell": {"a": 5.982, "b": 6.149, "c": 11.376, "alpha": 99.1, "beta": 95.97, "gamma": 117.62}, "sites": [["Na", "2i", 0.0766, 0.1739, 0.3802], ["Na", "2i", 0.2727, 0.3062, 0.081], ["Na", "2i", 0.3323, 0.491, 0.6451], ["H", "2i", 0.0921, 0.3694, 0.8535], ["H", "2i", 0.2236, 0.8042, 0.0137], ["H", "2i", 0.2399, 0.8924, 0.8893], ["H", "2i", 0.2533, 0.2314, 0.8254], ["P", "2i", 0.3423, 0.8342, 0.4293], ["P", "2i", 0.4067, 0.9249, 0.2513], ["O", "2i", 0.084, 0.8172, 0.443], ["O", "2i", 0.1822, 0.9039, 0.9661], ["O", "2i", 0.2345, 0.679, 0.1558], ["O", "2i", 0.2687, 0.3961, 0.8581], ["O", "2i", 0.3054, 0.9748, 0.7468], ["O", "2i", 0.3289, 0.1279, 0.2479], ["O", "2i", 0.3707, 0.6054, 0.4428]], "relaxed_in": "r²SCAN", "before_relaxation": {"source": "a calculated one from the Materials Project", "space_group": "P-1", "cell": {"a": 6.072, "b": 6.253, "c": 11.511, "alpha": 99.35, "beta": 95.49, "gamma": 117.6}, "sites": [["Na", "2i", 0.0739, 0.1725, 0.3798], ["Na", "2i", 0.2733, 0.3035, 0.0871], ["Na", "2i", 0.3288, 0.4928, 0.6442], ["H", "2i", 0.101, 0.3763, 0.8578], ["H", "2i", 0.2161, 0.8066, 0.0126], ["H", "2i", 0.2399, 0.9001, 0.8886], ["H", "2i", 0.2669, 0.2432, 0.8299], ["P", "2i", 0.3442, 0.8342, 0.4286], ["P", "2i", 0.4044, 0.9235, 0.2503], ["O", "2i", 0.0866, 0.8158, 0.4428], ["O", "2i", 0.1738, 0.9031, 0.9641], ["O", "2i", 0.2288, 0.6822, 0.1547], ["O", "2i", 0.2778, 0.4045, 0.864], ["O", "2i", 0.3108, 0.9824, 0.7511], ["O", "2i", 0.3322, 0.1292, 0.2515], ["O", "2i", 0.372, 0.6068, 0.4407]]}}, "notes_on_the_results": {"notes": ["Through its 5 O, Na1 shares edges with 3 Na, and corners with 3 Na (Na–O–Na 91 to 107°) and 5 P. Through its 6 O, Na2 shares edges with 3 Na, and corners with 2 Na (Na–O–Na 107 to 172°) and 2 P. Through its 6 O, Na3 shares edges with 4 Na and 1 P, and corners with 3 Na (Na–O–Na 91 to 172°) and 3 P. Through its 2 O, P1 shares corners with 6 Na. Through its 3 O, P2 shares an edge with 1 Na, and corners with 4 Na.", "The relaxed crystal is itself among the listed phases, one from the Materials Project, and the Materials Project or the COD lists a sample in its space group.", "No moments survive from a start with parallel spins.", "The band gap is direct, at the zone-boundary point k = (0, 0, 0.5). Here k is in the reciprocal axes of the conventional cell."]}, "run_times": {"relaxation_and_ground_state": ["The learned potential PET-MAD, first guess at the structure, which DFT may not use (32 atoms): 12 s on 4 vCPUs (Intel Xeon).", "r²SCAN single point, 2 runs (32 atoms): 10 s (32 k-points, spin-polarised) and 14 s (126 k-points) on 16 vCPUs (AMD EPYC).", "r²SCAN relaxation (32 atoms, 32 k-points, 6 steps): 14 s on 16 vCPUs (AMD EPYC).", "r²SCAN single point with band energies, 2 runs (32 atoms, 32 k-points): 8 s (bands at 23 k-points) and 15 s (bands at 112 k-points) on 16 vCPUs (AMD EPYC).", "Together these used 17 vCPU-minutes."]}}